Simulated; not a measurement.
{"formula": "CsPbTmBr6", "space_group": "P312", "property": "electric field gradients and quadrupole couplings", "method": {"name": "r²SCAN+rVV10", "program": "our DFT code", "known_error": "In our tests on 74 crystals, 83 quadrupole couplings of various elements lay typically 10% from the measured ones, and within 25% four times in five, though small ones can be far off."}, "notes": ["The gradients are for atoms at rest. Vzz is the tensor's principal value of largest size. A coupling is the size of eQVzz/h, for the isotope's tabulated quadrupole moment Q (Stone, IAEA, INDC(NDS)-0833, 2021).", "Spin–orbit coupling is left out, which can move the gradients at and beside Pb. In our tests it moved some heavy elements' by next to nothing, and Bi's in Bi₂Se₃ by over half.", "We haven't compared a gradient at Pb with measurement, so the known error doesn't cover it.", "Any hyperfine field from the 4f moments of Tm is left out.", "The remaining notes are on the crystal's structure and ground state.", "Tm is calculated as trivalent, with its 4f electrons held in the core, so their moment and levels are left out. Its PAW file is pslibrary's, regenerated with an added f projector that was set by agreement with VASP.", "Tm's empty 4f level may really lie below the conduction band, and narrow the gap.", "The gap in r²SCAN+rVV10 is usually too narrow, unless a real 4f level lies inside it.", "With spin–orbit coupling a gap in r²SCAN+rVV10 is usually too narrow, so it needn't be nearer the real one than the gap without.", "The ground state's values with spin–orbit coupling are our DFT code's without it, plus the changes that VASP finds in r²SCAN, since our DFT code can't add it with our PAW files that hold 4f electrons in the core."], "caution": "The crystal's structure or ground state is in some doubt; see the notes after the results.", "values": {"sites": {"Cs": {"Vzz_1e21_V_per_m2": -1.12, "asymmetry": 0.0, "isotope": "133Cs", "quadrupole_coupling_size_MHz": 0.093, "highest_NQR_line_MHz": 0.02}, "Pb": {"Vzz_1e21_V_per_m2": 2.18, "asymmetry": 0.0}, "Tm": {"Vzz_1e21_V_per_m2": null}, "Br": {"Vzz_1e21_V_per_m2": -9.89, "asymmetry": 0.5, "Vzz_axis": "at 90° to its shortest bond (to Tm)", "isotope": "79Br", "quadrupole_coupling_size_MHz": 73.8, "highest_NQR_line_MHz": 38.4}}}, "structure": {"cell": {"a": 7.576, "c": 7.449}, "sites": [["Cs", "1a", 0, 0, 0], ["Pb", "1d", "1/3", "2/3", 0.5], ["Tm", "1f", "2/3", "1/3", 0.5], ["Br", "6l", 0.3913, 0.0258, 0.7201]], "relaxed_in": "r²SCAN+rVV10", "starting_structure": "a calculated one from the Alexandria database"}, "ground_state": {"method": "r²SCAN+rVV10", "program": "our DFT code", "energy_above_hull_meV_per_atom": 47, "magnetic_order_without_4f_moments": "none"}, "notes_on_the_results": {"notes": ["In 10²¹ V/m², Vzz comes out as −2.13 (asymmetry 0.00) at Tm. That isn't given as a value, since the 4f electrons are frozen as a round shell, which leaves out their own gradient.", "By Löwdin's projections, Br's p orbital along the axis of Vzz holds 1.88 electrons, and the two across it 1.76 each on average. These counts move charge from anions to cations, so they compare only between sites with like neighbours, and to about 0.03 electron. In our tests an imbalance of under 0.2 electron followed the gradient poorly.", "The remaining notes are on the crystal's structure and ground state.", "The ground state's band edges weren't searched for again with spin–orbit coupling, so its gap with that may be too wide."]}, "run_times": {"this_property": ["Our DFT code, r²SCAN+rVV10 single point with electric field gradients (9 atoms, 5×5×5 k-mesh): 37 s on 4 vCPUs (Intel Xeon).", "Our DFT code, r²SCAN+rVV10 single point (9 atoms, 5×5×5 k-mesh): 38 s on 4 vCPUs (Intel Xeon).", "Together these used 5.0 vCPU-minutes."]}}